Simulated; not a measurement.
{"formula": "C4H8K2N4NiO10", "space_group": "P2_1/c", "property": "band gap", "method": {"name": "HSE06, without phonons or spin–orbit coupling, but for the values that name the coupling", "program": "dft", "known_error": "In our tests on eight compounds of Cr, Fe, Co or Ni without moments, HSE06's gap was always wider than the measured one, by 0.5 to 2.3 eV, about as much as it lay above plain r²SCAN's."}, "notes": ["If this gap lies between the filled and the empty d levels of Ni, HSE06 may overstate it, since in pyrite it sets such levels over 1 eV farther apart than GW does (Zhang and Jiang, 2021, Front. Chem. 9, 747972).", "Coordinates of k are in the reciprocal axes of the conventional cell."], "values": {"band_gap_eV": 3.92, "gap_type": "indirect", "valence_top_at": "zone-boundary point k = (0.5, 0, 0)", "conduction_bottom_at": "Γ", "least_direct_gap_eV": 4.01, "least_direct_gap_at": "zone-boundary point k = (0.5, 0, 0)", "band_gap_with_spin_orbit_eV": 3.91}, "structure": {"cell": {"a": 3.627, "b": 19.654, "c": 8.156, "beta": 104.91}, "sites": [["K", "4e", 0.0838, 0.2329, 0.6439], ["Ni", "2a", 0, 0, 0], ["C", "4e", 0.2347, 0.6325, 0.5653], ["C", "4e", 0.2724, 0.617, 0.3881], ["O", "4e", 0.0497, 0.5871, 0.7935], ["O", "4e", 0.1613, 0.5375, 0.1767], ["O", "4e", 0.3007, 0.6908, 0.6279], ["O", "4e", 0.3897, 0.6619, 0.3031], ["O", "4e", 0.3889, 0.1361, 0.4734], ["N", "4e", 0.1219, 0.578, 0.6334], ["N", "4e", 0.1574, 0.5549, 0.3426], ["H", "4e", 0.0789, 0.0111, 0.6699], ["H", "4e", 0.2937, 0.6029, 0.8769], ["H", "4e", 0.1978, 0.1002, 0.4384], ["H", "4e", 0.49, 0.142, 0.3712]], "relaxed_in": "r²SCAN+U+rVV10 (U = 2.4 eV on Ni)", "starting_structure": "a measured one from the Crystallography Open Database"}, "ground_state": {"method": "r²SCAN+U+rVV10", "program": "dft", "energy_above_hull_meV_per_atom": 329, "band_gap_eV": 2.61, "magnetic_order": "none"}, "notes_on_the_results": {"notes": ["The gap with spin–orbit coupling is HSE06's, less the 0.01 eV that the coupling takes from the gap in r²SCAN on this structure."]}, "run_times": {"this_property": ["HSE06 single point with band energies (58 atoms, 24 k-points, bands at 5 k-points): 52 s on 32 vCPUs (AMD EPYC).", "r²SCAN single point, 2 runs (58 atoms): 11 s (24 k-points) and 25 s (88 k-points) on 16 vCPUs (AMD EPYC).", "r²SCAN single point with band energies, 2 runs (58 atoms, 24 k-points): 20 s (bands at 26 k-points) and 25 s (bands at 61 k-points) on 16 vCPUs (AMD EPYC).", "r²SCAN+SOC single point with band energies (58 atoms, 24 k-points, with a search for the band edges over many further k-points): 44 s on 16 vCPUs (Intel Xeon).", "Together these used 61 vCPU-minutes.", "Of these, the runs added for a hybrid functional (methods run: HSE06) used 28 vCPU-minutes.", "Of these, the runs added for a study of the band edges with spin–orbit coupling (methods run: r²SCAN, r²SCAN+SOC) used 33 vCPU-minutes.", "A calculation may also rest on runs that weren't added for it."]}}